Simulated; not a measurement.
{"property": "hyperfine couplings of a paramagnetic defect, as ESR and ENDOR would see them", "host": "polar orthorhombic HfO₂", "formula": "HfO2", "defect": "C on a site of O next to Mg on a site of Hf", "symbol": "C_O–Mg_Hf", "charge": 1, "spin_S": "1/2", "lies_on": "site 1 of O's 2 kinds (3 Hf at a mean 2.10 Å in the crystal)", "method": "Every coupling is calculated by DFT, and not measured, in the plane-wave PAW program VASP 6.6.1 (a patched build), with the tensors as in Szász, Hornos, Marsman and Gali (Phys. Rev. B 88, 075202). Each is under its method's name: the screened hybrid HSE06; DD-PBE0, an unscreened hybrid with a share of 1/ε∞ = 0.212 of exact exchange (with ε∞ from r²SCAN in our DFT code); the meta-GGA r²SCAN; or the GGA PBEsol. With less exact exchange a trapped carrier tends to spread further. The cell has 144 sites, on r²SCAN's lattice from our DFT code, with the Γ point alone, a cutoff of 405 eV and the PAW files C, Hf_sv, Mg_pv and O. The starting structure and the spin came from an earlier search over sites, shapes and spins, in r²SCAN and HSE06 in our DFT code. HSE06 relaxed it at that spin, aiming at forces under 0.05 eV/Å. Each method was then made self-consistent at that one structure and spin, from HSE06's orbitals. The contact term includes VASP's perturbative term for the core's polarisation at C and O, which VASP finds with a GGA's potential in every method. It leaves out the frozen core's polarisation at Hf and Mg. No quadrupole coupling is given for Hf, as the field gradient there depends too much on the PAW file or on spin–orbit coupling. The calculation is scalar-relativistic, with no spin–orbit coupling, and so has no g shift and no orbital term. It has no vibrations either. Nuclear spins, moments and abundances are from EasySpin's table, after Stone (IAEA INDC(NDS)-0658 and 0650).", "lab_check": "For nuclei other than transition-metal guests' own, the method passed its check against 73 measured couplings of 45 centres: HSE06's median error in a coupling's size was 7%, with 65 within 30%. DD-PBE0's was 7%, r²SCAN's 10% and PBEsol's 19%. HSE06's median error in 16 measured quadrupole couplings' sizes was 8%, and 58 of 71 centres had the point group of their source's model. Signs weren't checked, and many of the measured values were read from abstracts or from others' tables. Another 8 measured centres have no finished calculation.", "known_error": "In tests in HSE06 on a few centres, the largest coupling of the atom with the most spin changed by up to 7% in a cell twice as large (5 centres, in SiC, AlN, Si₃N₄ and HfO₂), by up to 3% with a higher cutoff and finer grids (9 centres), and by under 1% when relaxed further (10). In the first two of those tests, weaker couplings changed by up to 11% and 6%. All of those were at the Γ point. For five more centres in smaller cells of InGaZnO₄, In₂O₃ and ZnO, three of them at a mean-value point, the higher cutoff and finer grids changed none by over 4%. In narrower gaps the spin reaches further, and the errors are larger: for Se⁺ in Si, in PBEsol, 512 sites on a mesh changed the nearest Si's coupling by about 20%, and a weaker one by over a factor of two. Each PAW file was tested on a few small radicals or free ions, against all-electron X2C in PySCF in the same functional, with the coupling's operator by our own code. Each isotope below has VASP's error in a for the worst test with s-like spin, and for the worst with pure p or d spin, whose a comes from polarisation alone, where there was such a test. Those errors are percentages of the all-electron HSE06 value, and a positive one lies on the side away from zero. With p or d spin, much of r²SCAN's and PBEsol's difference from HSE06 in a is this error in the core's treatment, so b and the atoms' spins compare the functionals more fairly. The field gradients weren't tested in that way. Quadrupole couplings of B, Zn, Ga, Ge and In may be somewhat off. Searching 61 defects again, with three times the random moves, found a lower state at 7 of their 183 stable charges (4%).", "definitions": "Couplings are for H = S·A·I, with the state's whole spin S, and include the sign of the isotope's magnetic moment. The isotropic part a is the contact term. The axial part b is half of the dipolar principal value of largest size, so an axial tensor has a + 2b along its axis and a − b across it. At g = 2, 28.0 MHz splits a line by 1 mT. Vzz is the electric field gradient's principal value of largest size, and η is |Vxx − Vyy|/|Vzz|. In the methods other than HSE06, b and Vzz are from the principal values whose axes lie nearest to HSE06's. An atom's spin is the net spin, in electrons, of all the space that is nearer to it than to any other atom, so a vacancy's is shared among its neighbours. The parts by angular momentum are those within its PAW sphere, which misses much of a diffuse orbital and can take in some of a neighbour's. Places are in Å from the defect's middle. They and the axes are in the Cartesian frame of the primitive cell below. A small v is a vacancy.", "notes": ["In the search for starts this host's cell held electrons even around isovalent Zr, so a weakly held electron may be partly the host's own."], "structure_in_HSE06": {"in_words": "One C lies between the sites, with 2 O at 1.39 to 1.41 Å, 1 Mg at 2.22 Å and 1 Hf at 2.26 Å. One Mg lies 0.49 Å from a 7-fold site of Hf, with 6 O at 1.96 to 2.34 Å and 1 C at 2.22 Å. A 3-fold site of O is empty, 1.36 Å from the C and 2.50 Å from the Mg. Those two atoms are 2.22 Å apart.", "atoms_as_element_x_y_z_spin": ["C 0.03 -0.83 0.34 0.58", "Mg -0.97 1.14 0.17 0.02", "O -1.17 -0.91 -0.35 0.11", "O -0.24 -0.47 1.69 0.08", "O -2.28 1.72 1.51 0.00", "O 0.31 2.01 -1.14 0.02", "O -2.45 1.76 -1.11 0.00", "O 0.41 2.07 1.48 0.01", "Hf 1.87 -2.13 0.26 0.06", "Hf 1.49 0.81 -2.46 0.01", "O 3.44 -0.99 -0.53 0.01", "O 0.45 -3.10 1.52 0.02", "O 0.29 -3.01 -1.08 0.01", "O 2.85 1.61 -1.08 0.00", "O -0.23 -0.29 -3.02 0.00", "O 2.35 -1.00 1.99 0.00", "O 2.32 -0.99 -3.01 0.00"]}, "spin_on_all_atoms_by_element": {"HSE06": {"C": 0.58, "Hf": 0.11, "Mg": 0.02, "O": 0.29}, "DD-PBE0": {"C": 0.57, "Hf": 0.11, "Mg": 0.02, "O": 0.3}, "r²SCAN": {"C": 0.57, "Hf": 0.11, "Mg": 0.02, "O": 0.29}, "PBEsol": {"C": 0.51, "Hf": 0.15, "Mg": 0.02, "O": 0.32}}, "isotopes": {"¹³C": {"I": "1/2", "γ/2π_MHz/T": 10.708, "natural_abundance_percent": 1.07, "tests_on_radicals": {"with s-like spin": {"all_electron_a_in_HSE06_MHz": 288, "VASP's_error_percent": {"HSE06": 1, "r²SCAN": 9, "PBEsol": 5}}, "with pure p spin": {"all_electron_a_in_HSE06_MHz": 83.2, "VASP's_error_percent": {"HSE06": 5, "r²SCAN": 40, "PBEsol": 19}}, "VASP's_error_in_b_in_HSE06_percent": 3}}, "²⁵Mg": {"I": "5/2", "γ/2π_MHz/T": -2.608, "Q_barn": 0.199, "natural_abundance_percent": 10.0, "tests_on_radicals": {"with s-like spin": {"all_electron_a_in_HSE06_MHz": -177, "VASP's_error_percent": {"HSE06": 0, "r²SCAN": -6, "PBEsol": 0}}, "VASP's_error_in_b_in_HSE06_percent": 1}}, "¹⁷O": {"I": "5/2", "γ/2π_MHz/T": -5.774, "Q_barn": -0.0256, "natural_abundance_percent": 0.038, "tests_on_radicals": {"with s-like spin": {"all_electron_a_in_HSE06_MHz": -275, "VASP's_error_percent": {"HSE06": 3, "r²SCAN": 15, "PBEsol": 6}}, "with pure p spin": {"all_electron_a_in_HSE06_MHz": -58.8, "VASP's_error_percent": {"HSE06": 5, "r²SCAN": 69, "PBEsol": 19}}, "VASP's_error_in_b_in_HSE06_percent": 2}}, "¹⁷⁷Hf": {"I": "7/2", "γ/2π_MHz/T": 1.728, "Q_barn": 3.37, "natural_abundance_percent": 18.6, "tests_on_radicals": {"with pure d spin": "none", "with s-like spin": {"all_electron_a_in_HSE06_MHz": 511, "VASP's_error_percent": {"HSE06": 10, "r²SCAN": 10, "PBEsol": 12}}, "VASP's_error_in_b_in_HSE06_percent": -7}}}, "about_the_shells": "No symmetry was imposed on the runs. The approximate point group has those of the crystal's operations that keep the nearby atoms within 0.07 Å (0.2 Å in a flexible network, if its bonds match), and the main spins and their couplings within 15%, in HSE06 or on a mesh if one was run. Spins and tensors are averaged over it, since the supercell and its k-point often have less symmetry than the defect. Where they split like nuclei by more than that, the group found is too low. A shell is the nuclei of one element that lie about as far from the defect's middle and whose principal values match within about 5% of the largest, by symmetry or by chance. Its values are their mean, and its place, neighbours and axis are those of one of them. Only the defect's own atoms, those with the most spin and the most strongly coupled are given, and none that lies nearly as close to the defect's image in the next cell. The values are for one frozen structure, whose spin can be gathered on fewer atoms than ESR finds. A real centre that hops or tunnels between like distortions shows their average, and one on another of the host's sites may differ.", "approximate_point_group": "C1", "shells": [{"nucleus": "¹³C", "count": 1, "role": "the defect's own and the one with the most spin in HSE06", "place_Å": "0.03 -0.83 0.34", "neighbours": "2 O at 1.39 to 1.41 Å, 1 Mg at 2.22 Å and 1 Hf at 2.26 Å", "spin_on_each_atom": {"HSE06": 0.579, "DD-PBE0": 0.572, "r²SCAN": 0.573, "PBEsol": 0.506}, "spin_in_its_sphere_in_HSE06": {"s": 0.021, "p": 0.311}, "isotropic_a_MHz": {"HSE06": 74.6, "DD-PBE0": 70.6, "r²SCAN": 127, "PBEsol": 45.9}, "core's_part_of_a_in_HSE06_MHz": -70.5, "axial_b_MHz": {"HSE06": 62.7, "DD-PBE0": 62.0, "r²SCAN": 65.2, "PBEsol": 53.6}, "principal_values_in_HSE06_MHz": [200, 13.3, 10.4], "axis_of_b_in_HSE06": "0.02 0.97 -0.24"}, {"nucleus": "²⁵Mg", "count": 1, "role": "the defect's own", "place_Å": "-0.97 1.14 0.17", "from_the_nearest_atom_with_the_most_spin_Å": 2.22, "neighbours": "6 O at 1.96 to 2.34 Å and 1 C at 2.22 Å", "spin_on_each_atom": {"HSE06": 0.022, "DD-PBE0": 0.022, "r²SCAN": 0.021, "PBEsol": 0.022}, "spin_in_its_sphere_in_HSE06": {"p": 0.002, "d": 0.004}, "isotropic_a_MHz": {"HSE06": 0.36, "DD-PBE0": 0.32, "r²SCAN": 0.51, "PBEsol": -0.44}, "axial_b_MHz": {"HSE06": -0.75, "DD-PBE0": -0.73, "r²SCAN": -0.76, "PBEsol": -0.62}, "principal_values_in_HSE06_MHz": [1.17, -1.14, 1.05], "axis_of_b_in_HSE06": "0.83 -0.55 0.06", "quadrupole_coupling_eQVzz/h_MHz": {"HSE06": -8.4, "DD-PBE0": -8.33, "r²SCAN": -8.61, "PBEsol": -8.05}, "η_in_HSE06": 0.97}, {"nucleus": "¹⁷O", "count": 1, "place_Å": "-1.17 -0.91 -0.35", "from_the_nearest_atom_with_the_most_spin_Å": 1.39, "neighbours": "1 C at 1.39 Å, 1 Mg at 2.13 Å and 2 Hf at 2.29 to 2.64 Å", "spin_on_each_atom": {"HSE06": 0.113, "DD-PBE0": 0.113, "r²SCAN": 0.108, "PBEsol": 0.113}, "spin_in_its_sphere_in_HSE06": {"s": 0.003, "p": 0.082}, "isotropic_a_MHz": {"HSE06": -18.9, "DD-PBE0": -17.6, "r²SCAN": -27.9, "PBEsol": -9.51}, "core's_part_of_a_in_HSE06_MHz": 15.3, "axial_b_MHz": {"HSE06": -20.3, "DD-PBE0": -20.2, "r²SCAN": -18.9, "PBEsol": -19.0}, "principal_values_in_HSE06_MHz": [-59.4, 2.05, 0.64], "axis_of_b_in_HSE06": "0.13 0.95 -0.29", "quadrupole_coupling_eQVzz/h_MHz": {"HSE06": -7.51, "DD-PBE0": -7.47, "r²SCAN": -7.47, "PBEsol": -6.92}, "η_in_HSE06": 0.26}, {"nucleus": "¹⁷O", "count": 1, "place_Å": "-0.24 -0.47 1.69", "from_the_nearest_atom_with_the_most_spin_Å": 1.41, "neighbours": "1 C at 1.41 Å, 2 Hf at 2.16 to 2.32 Å and 1 Mg at 2.34 Å", "spin_on_each_atom": {"HSE06": 0.081, "DD-PBE0": 0.081, "r²SCAN": 0.08, "PBEsol": 0.084}, "spin_in_its_sphere_in_HSE06": {"s": 0.002, "p": 0.053}, "isotropic_a_MHz": {"HSE06": -12.8, "DD-PBE0": -11.9, "r²SCAN": -21.3, "PBEsol": -5.19}, "core's_part_of_a_in_HSE06_MHz": 10.0, "axial_b_MHz": {"HSE06": -14.0, "DD-PBE0": -14.0, "r²SCAN": -13.3, "PBEsol": -13.6}, "principal_values_in_HSE06_MHz": [-40.8, 1.91, 0.41], "axis_of_b_in_HSE06": "-0.05 0.97 -0.25", "quadrupole_coupling_eQVzz/h_MHz": {"HSE06": -7.76, "DD-PBE0": -7.73, "r²SCAN": -7.73, "PBEsol": -7.19}, "η_in_HSE06": 0.56}, {"nucleus": "¹⁷⁷Hf", "count": 1, "place_Å": "-1.17 -2.09 2.77", "from_the_nearest_atom_with_the_most_spin_Å": 2.99, "neighbours": "7 O at 2.10 to 2.29 Å", "spin_on_each_atom": {"HSE06": 0.011, "DD-PBE0": 0.011, "r²SCAN": 0.012, "PBEsol": 0.013}, "spin_in_its_sphere_in_HSE06": {"s": 0.001, "p": 0.001, "d": 0.009}, "isotropic_a_MHz": {"HSE06": 36.9, "DD-PBE0": 37.5, "r²SCAN": 37.5, "PBEsol": 41.5}, "axial_b_MHz": {"HSE06": 1.94, "DD-PBE0": 1.98, "r²SCAN": 1.79, "PBEsol": 2.18}, "principal_values_in_HSE06_MHz": [40.7, 35.1, 34.8], "axis_of_b_in_HSE06": "0.71 0.62 -0.32"}, {"nucleus": "¹⁷O", "count": 1, "place_Å": "0.45 -3.10 1.52", "from_the_nearest_atom_with_the_most_spin_Å": 2.59, "neighbours": "4 Hf at 2.09 to 2.29 Å", "spin_on_each_atom": {"HSE06": 0.025, "DD-PBE0": 0.025, "r²SCAN": 0.025, "PBEsol": 0.027}, "spin_in_its_sphere_in_HSE06": {"s": 0.001, "p": 0.013}, "isotropic_a_MHz": {"HSE06": -9.4, "DD-PBE0": -9.13, "r²SCAN": -11.4, "PBEsol": -7.01}, "core's_part_of_a_in_HSE06_MHz": 2.21, "axial_b_MHz": {"HSE06": -3.34, "DD-PBE0": -3.36, "r²SCAN": -3.54, "PBEsol": -3.44}, "principal_values_in_HSE06_MHz": [-16.1, -6.1, -6.02], "axis_of_b_in_HSE06": "-0.42 0.79 -0.44", "quadrupole_coupling_eQVzz/h_MHz": {"HSE06": -1.27, "DD-PBE0": -1.26, "r²SCAN": -1.28, "PBEsol": -1.22}, "η_in_HSE06": 0.43}, {"nucleus": "¹⁷⁷Hf", "count": 1, "place_Å": "1.87 -2.13 0.26", "from_the_nearest_atom_with_the_most_spin_Å": 2.26, "neighbours": "6 O at 2.10 to 2.26 Å and 1 C at 2.26 Å", "spin_on_each_atom": {"HSE06": 0.057, "DD-PBE0": 0.058, "r²SCAN": 0.057, "PBEsol": 0.072}, "spin_in_its_sphere_in_HSE06": {"p": 0.002, "d": 0.055}, "isotropic_a_MHz": {"HSE06": -9.04, "DD-PBE0": -8.16, "r²SCAN": -17.0, "PBEsol": -5.11}, "axial_b_MHz": {"HSE06": 4.58, "DD-PBE0": 4.66, "r²SCAN": 4.36, "PBEsol": 4.81}, "principal_values_in_HSE06_MHz": [-14.0, -13.2, 0.13], "axis_of_b_in_HSE06": "0.89 -0.21 -0.40"}, {"nucleus": "¹⁷O", "count": 1, "place_Å": "0.31 2.01 -1.14", "from_the_nearest_atom_with_the_most_spin_Å": 3.21, "neighbours": "1 Mg at 2.03 Å and 3 Hf at 2.14 to 2.22 Å", "spin_on_each_atom": {"HSE06": 0.019, "DD-PBE0": 0.019, "r²SCAN": 0.019, "PBEsol": 0.02}, "spin_in_its_sphere_in_HSE06": {"s": 0.001, "p": 0.009}, "isotropic_a_MHz": {"HSE06": -8.73, "DD-PBE0": -8.68, "r²SCAN": -9.66, "PBEsol": -8.5}, "core's_part_of_a_in_HSE06_MHz": 1.42, "axial_b_MHz": {"HSE06": -2.07, "DD-PBE0": -2.09, "r²SCAN": -2.3, "PBEsol": -2.09}, "principal_values_in_HSE06_MHz": [-12.9, -6.68, -6.64], "axis_of_b_in_HSE06": "-0.04 0.85 -0.52", "quadrupole_coupling_eQVzz/h_MHz": {"HSE06": 1.47, "DD-PBE0": 1.46, "r²SCAN": 1.48, "PBEsol": 1.4}, "η_in_HSE06": 0.2}], "agreement_between_methods": {"about": "Each is against HSE06. The overlap is 1 − Σ|s − s′|/Σ(|s| + |s′|) over all atoms, and is 1 where their spins are the same. The counts and the mean are over the shells above that have a principal value of 5 MHz or more in HSE06, and the mean is of the changes' sizes, in the principal value whose axis lies nearest to that of HSE06's largest. DD-PBE0 has nearly HSE06's share of exact exchange in this host, so their agreement is little test.", "DD-PBE0": {"overlap_of_the_atoms'_spins": 0.99, "shells_with_the_same_sign_of_a": "7 of 7", "same_strongest_shell": true, "mean_change_in_the_largest_principal_value_percent": 2}, "r²SCAN": {"overlap_of_the_atoms'_spins": 0.99, "shells_with_the_same_sign_of_a": "7 of 7", "same_strongest_shell": true, "mean_change_in_the_largest_principal_value_percent": 20}, "PBEsol": {"overlap_of_the_atoms'_spins": 0.93, "shells_with_the_same_sign_of_a": "7 of 7", "same_strongest_shell": true, "mean_change_in_the_largest_principal_value_percent": 16}}, "host_crystal": {"space_group": "Pca2_1", "primitive_cell_Å": ["0.0000 5.0301 0.0000", "0.0000 0.0000 5.0588", "5.2461 0.0000 0.0000"], "supercell_matrix": [[-2, 1, -1], [1, -2, -1], [-1, -2, 1]], "nearest_image_Å": 12.4}, "run_times": ["a rough start in PBEsol or PBEsol+U, an HSE06 relaxation, and the couplings in HSE06 and then in the three other methods, in VASP (144 atoms): 11,025 s on 16 vCPUs (AMD EPYC)."]}